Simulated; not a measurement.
{"series": "Core levels after adsorption of AlMe3 on the bare (100) faces of cubic nitrides and carbides", "what_changes": "the compound", "about": "These values are gathered from the members' own records, and the series may have further members that aren't given here. A pair of members is compared in the methods that have both. The methods disagree on it if two put it in opposite orders, each by more than any stated margin, and it's otherwise too close to tell if one is within that margin. Signs are counted likewise. A percentage is null where the mean size is within the margin. Agreement between methods doesn't show that they're right.", "quantities": [{"quantity": "Al 2p3/2 binding energy from the Fermi level, in eV", "methods_and_checks": ["Plane-wave PAW DFT in VASP 6.6.1, as the difference of total energies with and without a core hole, corrected on a surface for the hole's periodic images. Each functional takes the same structure, which r²SCAN+rVV10 in our DFT code relaxed, mostly from a learned potential's proposal. Each element's binding energies are tied to one measured line, so the functionals' agreement on their size shows little, and it's their changes between members that test them. The runs have a frozen core, and on our test molecules r²SCAN's 2p shifts of Al, Si, P and S were on average 6 to 7% larger than all-electron PySCF's, by up to 0.6 eV, and some metals' were off by as large a share or more. A small shift whose initial- and final-state parts nearly cancel can be off by a larger one. A member with unlike atoms of an element gives the sort that its note names. Unless the quantity names an element, that atom can be of another element from one member to the next, as the one that binds comes first. Outside metals each face has its own zero, its vacuum level, so a change of binding energy between faces includes that of their potentials, and spectra wouldn't show it as it stands. Members can differ in their site and coverage, and their own records have the known errors."], "members": [{"member": "bare TiN(100)", "note": "2p3/2 of Al in AlMe3, bonded to 3 C, and to N of the surface; its sort is unchecked against measurements", "r²SCAN": 73.46, "RPBE": 73.39, "PBEsol": 73.25}, {"member": "bare cubic TaN(100), distorted", "note": "2p3/2 of Al in AlMe3, bonded to 3 C, and to N of the surface; its own record has a doubt; its sort is unchecked against measurements. Here the slab is probably too thin or too distorted, so Ta's lines may be off by 0.8 eV, which can be most of a shift, and others are less sure.", "r²SCAN": 73.9, "RPBE": 73.84, "PBEsol": 73.67}], "agreement": {"margin": 0.1, "all methods": {"on_each_member's_sign": {"agree": 2, "disagree": 0}, "on_each_pair's_order": {"agree": 1, "disagree": 0}}, "RPBE against r²SCAN": {"on_each_member's_sign": {"agree": 2, "disagree": 0}, "on_each_pair's_order": {"agree": 1, "disagree": 0}, "mean_difference": -0.065, "mean_absolute_difference_as_percent_of_the_mean_size": 0.1, "mean_absolute_difference_in_changes_between_members_as_percent_of_their_mean_size": 2.3}, "PBEsol against r²SCAN": {"on_each_member's_sign": {"agree": 2, "disagree": 0}, "on_each_pair's_order": {"agree": 1, "disagree": 0}, "mean_difference": -0.22, "mean_absolute_difference_as_percent_of_the_mean_size": 0.3, "mean_absolute_difference_in_changes_between_members_as_percent_of_their_mean_size": 4.5}}}, {"quantity": "shift from free AlMe3's Al bonded to 3 C, in eV", "methods_and_checks": ["Plane-wave PAW DFT in VASP 6.6.1, as the difference of total energies with and without a core hole, corrected on a surface for the hole's periodic images. Each functional takes the same structure, which r²SCAN+rVV10 in our DFT code relaxed, mostly from a learned potential's proposal. Each element's binding energies are tied to one measured line, so the functionals' agreement on their size shows little, and it's their changes between members that test them. The runs have a frozen core, and on our test molecules r²SCAN's 2p shifts of Al, Si, P and S were on average 6 to 7% larger than all-electron PySCF's, by up to 0.6 eV, and some metals' were off by as large a share or more. A small shift whose initial- and final-state parts nearly cancel can be off by a larger one. A member with unlike atoms of an element gives the sort that its note names. Unless the quantity names an element, that atom can be of another element from one member to the next, as the one that binds comes first. Outside metals each face has its own zero, its vacuum level, so a change of binding energy between faces includes that of their potentials, and spectra wouldn't show it as it stands. Members can differ in their site and coverage, and their own records have the known errors."], "members": [{"member": "bare TiN(100)", "note": "2p3/2 of Al in AlMe3, bonded to 3 C, and to N of the surface; counted from free AlMe3's Al bonded to 3 C; its sort is unchecked against measurements", "r²SCAN": -3.17, "RPBE": -3.27, "PBEsol": -3.16}, {"member": "bare cubic TaN(100), distorted", "note": "2p3/2 of Al in AlMe3, bonded to 3 C, and to N of the surface; counted from free AlMe3's Al bonded to 3 C; its own record has a doubt; its sort is unchecked against measurements. Here the slab is probably too thin or too distorted, so Ta's lines may be off by 0.8 eV, which can be most of a shift, and others are less sure.", "r²SCAN": -2.16, "RPBE": -2.26, "PBEsol": -2.15}], "agreement": {"margin": 0.1, "all methods": {"on_each_member's_sign": {"agree": 2, "disagree": 0}, "on_each_pair's_order": {"agree": 1, "disagree": 0}}, "RPBE against r²SCAN": {"on_each_member's_sign": {"agree": 2, "disagree": 0}, "on_each_pair's_order": {"agree": 1, "disagree": 0}, "mean_difference": -0.1, "mean_absolute_difference_as_percent_of_the_mean_size": 3.8, "mean_absolute_difference_in_changes_between_members_as_percent_of_their_mean_size": 0.0}, "PBEsol against r²SCAN": {"on_each_member's_sign": {"agree": 2, "disagree": 0}, "on_each_pair's_order": {"agree": 1, "disagree": 0}, "mean_difference": 0.01, "mean_absolute_difference_as_percent_of_the_mean_size": 0.4, "mean_absolute_difference_in_changes_between_members_as_percent_of_their_mean_size": 0.0}}}, {"quantity": "C 1s binding energy from the Fermi level, in eV", "methods_and_checks": ["Plane-wave PAW DFT in VASP 6.6.1, as the difference of total energies with and without a core hole, corrected on a surface for the hole's periodic images. Each functional takes the same structure, which r²SCAN+rVV10 in our DFT code relaxed, mostly from a learned potential's proposal. Each element's binding energies are tied to one measured line, so the functionals' agreement on their size shows little, and it's their changes between members that test them. The runs have a frozen core, and on our test molecules r²SCAN's 2p shifts of Al, Si, P and S were on average 6 to 7% larger than all-electron PySCF's, by up to 0.6 eV, and some metals' were off by as large a share or more. A small shift whose initial- and final-state parts nearly cancel can be off by a larger one. A member with unlike atoms of an element gives the sort that its note names. Unless the quantity names an element, that atom can be of another element from one member to the next, as the one that binds comes first. Outside metals each face has its own zero, its vacuum level, so a change of binding energy between faces includes that of their potentials, and spectra wouldn't show it as it stands. Members can differ in their site and coverage, and their own records have the known errors."], "members": [{"member": "bare TiN(100)", "note": "1s of C in AlMe3, bonded to 3 H and Al, and to Ti of the surface; its own record has a doubt; its sort is unchecked against measurements. With a hole in every cell the work function is under 2 eV, so the species probably draws too many electrons.", "r²SCAN": 284.45, "RPBE": 284.4, "PBEsol": 284.38}, {"member": "bare cubic TaN(100), distorted", "note": "1s of C in AlMe3, bonded to 3 H and Al, and to Ta of the surface; its own record has a doubt; its sort is unchecked against measurements. Here the slab is probably too thin or too distorted, so Ta's lines may be off by 0.8 eV, which can be most of a shift, and others are less sure.", "r²SCAN": 284.7, "RPBE": 284.67, "PBEsol": 284.64}], "agreement": {"margin": 0.1, "all methods": {"on_each_member's_sign": {"agree": 2, "disagree": 0}, "on_each_pair's_order": {"agree": 1, "disagree": 0}}, "RPBE against r²SCAN": {"on_each_member's_sign": {"agree": 2, "disagree": 0}, "on_each_pair's_order": {"agree": 1, "disagree": 0}, "mean_difference": -0.04, "mean_absolute_difference_as_percent_of_the_mean_size": 0.0, "mean_absolute_difference_in_changes_between_members_as_percent_of_their_mean_size": 8.0}, "PBEsol against r²SCAN": {"on_each_member's_sign": {"agree": 2, "disagree": 0}, "on_each_pair's_order": {"agree": 1, "disagree": 0}, "mean_difference": -0.065, "mean_absolute_difference_as_percent_of_the_mean_size": 0.0, "mean_absolute_difference_in_changes_between_members_as_percent_of_their_mean_size": 4.0}}}, {"quantity": "shift from free AlMe3's C bonded to 3 H and Al, in eV", "methods_and_checks": ["Plane-wave PAW DFT in VASP 6.6.1, as the difference of total energies with and without a core hole, corrected on a surface for the hole's periodic images. Each functional takes the same structure, which r²SCAN+rVV10 in our DFT code relaxed, mostly from a learned potential's proposal. Each element's binding energies are tied to one measured line, so the functionals' agreement on their size shows little, and it's their changes between members that test them. The runs have a frozen core, and on our test molecules r²SCAN's 2p shifts of Al, Si, P and S were on average 6 to 7% larger than all-electron PySCF's, by up to 0.6 eV, and some metals' were off by as large a share or more. A small shift whose initial- and final-state parts nearly cancel can be off by a larger one. A member with unlike atoms of an element gives the sort that its note names. Unless the quantity names an element, that atom can be of another element from one member to the next, as the one that binds comes first. Outside metals each face has its own zero, its vacuum level, so a change of binding energy between faces includes that of their potentials, and spectra wouldn't show it as it stands. Members can differ in their site and coverage, and their own records have the known errors."], "members": [{"member": "bare TiN(100)", "note": "1s of C in AlMe3, bonded to 3 H and Al, and to Ti of the surface; counted from free AlMe3's C bonded to 3 H and Al; its own record has a doubt; its sort is unchecked against measurements. With a hole in every cell the work function is under 2 eV, so the species probably draws too many electrons.", "r²SCAN": -2.3, "RPBE": -2.41, "PBEsol": -2.26}, {"member": "bare cubic TaN(100), distorted", "note": "1s of C in AlMe3, bonded to 3 H and Al, and to Ta of the surface; counted from free AlMe3's C bonded to 3 H and Al; its own record has a doubt; its sort is unchecked against measurements. Here the slab is probably too thin or too distorted, so Ta's lines may be off by 0.8 eV, which can be most of a shift, and others are less sure.", "r²SCAN": -1.48, "RPBE": -1.59, "PBEsol": -1.41}], "agreement": {"margin": 0.1, "all methods": {"on_each_member's_sign": {"agree": 2, "disagree": 0}, "on_each_pair's_order": {"agree": 1, "disagree": 0}}, "RPBE against r²SCAN": {"on_each_member's_sign": {"agree": 2, "disagree": 0}, "on_each_pair's_order": {"agree": 1, "disagree": 0}, "mean_difference": -0.11, "mean_absolute_difference_as_percent_of_the_mean_size": 5.8, "mean_absolute_difference_in_changes_between_members_as_percent_of_their_mean_size": 0.0}, "PBEsol against r²SCAN": {"on_each_member's_sign": {"agree": 2, "disagree": 0}, "on_each_pair's_order": {"agree": 1, "disagree": 0}, "mean_difference": 0.055, "mean_absolute_difference_as_percent_of_the_mean_size": 2.9, "mean_absolute_difference_in_changes_between_members_as_percent_of_their_mean_size": 3.7}}}, {"quantity": "shift from the substrate's own line, of a surface atom that the species has changed, in eV", "methods_and_checks": ["Plane-wave PAW DFT in VASP 6.6.1, as the difference of total energies with and without a core hole, corrected on a surface for the hole's periodic images. Each functional takes the same structure, which r²SCAN+rVV10 in our DFT code relaxed, mostly from a learned potential's proposal. Each element's binding energies are tied to one measured line, so the functionals' agreement on their size shows little, and it's their changes between members that test them. The runs have a frozen core, and on our test molecules r²SCAN's 2p shifts of Al, Si, P and S were on average 6 to 7% larger than all-electron PySCF's, by up to 0.6 eV, and some metals' were off by as large a share or more. A small shift whose initial- and final-state parts nearly cancel can be off by a larger one. A member with unlike atoms of an element gives the sort that its note names. Unless the quantity names an element, that atom can be of another element from one member to the next, as the one that binds comes first. Outside metals each face has its own zero, its vacuum level, so a change of binding energy between faces includes that of their potentials, and spectra wouldn't show it as it stands. Members can differ in their site and coverage, and their own records have the known errors."], "members": [{"member": "bare TiN(100)", "note": "2p3/2 of surface Ti bonded to 5 N, and to C of the species; its sort is unchecked against measurements", "r²SCAN": 0.07, "RPBE": 0.06, "PBEsol": 0.06}, {"member": "bare cubic TaN(100), distorted", "note": "4f7/2 of surface Ta bonded to 5 N and H, and to C of the species; its own record has a doubt; its sort is unchecked against measurements. Here the slab is probably too thin or too distorted, so Ta's lines may be off by 0.8 eV, which can be most of a shift, and others are less sure.", "r²SCAN": -0.08, "RPBE": -0.11, "PBEsol": -0.12}], "agreement": {"margin": 0.1, "all methods": {"on_each_member's_sign": {"agree": 0, "disagree": 0, "too_close_to_tell": 2}, "on_each_pair's_order": {"agree": 1, "disagree": 0}}, "RPBE against r²SCAN": {"on_each_member's_sign": {"agree": 0, "disagree": 0, "too_close_to_tell": 2}, "on_each_pair's_order": {"agree": 1, "disagree": 0}, "mean_difference": -0.02, "mean_absolute_difference_as_percent_of_the_mean_size": null, "mean_absolute_difference_in_changes_between_members_as_percent_of_their_mean_size": 13.3}, "PBEsol against r²SCAN": {"on_each_member's_sign": {"agree": 0, "disagree": 0, "too_close_to_tell": 2}, "on_each_pair's_order": {"agree": 1, "disagree": 0}, "mean_difference": -0.025, "mean_absolute_difference_as_percent_of_the_mean_size": null, "mean_absolute_difference_in_changes_between_members_as_percent_of_their_mean_size": 20.0}}}]}